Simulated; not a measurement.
{"formula": "Ag2HgSiS4", "space_group": "I-42m", "property": "band gap", "method": {"name": "HSE06, without phonons or spin–orbit coupling, but for the values that name the coupling", "program": "dft", "known_error": "In our tests on 80 compounds of Cu or Ag, HSE06 missed the measured gap by 0.35 eV on average, and was usually too narrow."}, "notes": ["The change that spin–orbit coupling makes to the gap is from HSE06 made self-consistent with it.", "Coordinates of k are in the reciprocal axes of the conventional cell."], "caution": "The crystal's structure or ground state is in some doubt; see the notes after the results.", "structure": {"cell": {"a": 5.566, "c": 11.575}, "sites": [["Ag", "4d", 0, 0.5, 0.25], ["Hg", "2a", 0, 0, 0], ["Si", "2b", 0, 0, 0.5], ["S", "8i", 0.2155, 0.2155, 0.3873]], "relaxed_in": "r²SCAN", "starting_structure": "a calculated one, made by putting other elements into a structure from the Materials Project or the Crystallography Open Database and relaxing it with the learned potential PET-OMat"}, "values": {"band_gap_eV": 1.53, "gap_type": "indirect", "valence_top_at": "zone-boundary point k = (0.5, 0.5, 0.5)", "conduction_bottom_at": "Γ", "least_direct_gap_eV": 1.7, "least_direct_gap_at": "Γ", "band_gap_with_spin_orbit_eV": 1.53, "least_direct_gap_with_spin_orbit_eV": 1.68}, "ground_state": {"method": "r²SCAN", "program": "dft", "energy_above_hull_meV_per_atom": 10, "band_gap_eV": 0.81, "band_gap_with_spin_orbit_eV": 0.81, "magnetic_order": "none"}, "notes_on_the_results": {"notes": ["The remaining notes are on the crystal's structure and ground state.", "The crystal lies 10 meV per atom above another structure of this formula, one built by analogy with a form of Cu₂HgSiS₄, in space group Pmn2_1."]}, "run_times": {"this_property": ["HSE06 single point with band energies, 2 runs (8 atoms): 13 s (3×3×3 k-mesh, bands at 1 k-point) and 40 s (75 k-points, bands at 3 k-points) on 16 vCPUs.", "HSE06+SOC single point with band energies (8 atoms, 3×3×3 k-mesh, bands at 1 k-point): 46 s on 16 vCPUs (AMD EPYC).", "Together these used 26 vCPU-minutes."]}}